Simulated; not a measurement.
{"formula": "Zr2TiS6", "space_group": "C2/m", "property": "orbital make-up of the electronic states", "method": {"name": "r²SCAN+rVV10, with Löwdin's projections of the states", "program": "our DFT code", "known_error": "In our tests on 61 crystals, our DFT code and VASP agreed within 0.05 eV on a centre and 1 point on a share nine times in ten, but another choice of orbitals often changes a share by 10 to 60% of itself, and typically moves a centre by 0.1 eV, or by 0.3 for an early metal's d and 0.7 for a metal's p."}, "notes": ["Our DFT code projects the states on free atoms' orbitals, made orthogonal by Löwdin's method, and our own script averages over energy, so counts and shares are approximate.", "A shell's centre is the mean energy of the middle 80% of its filled states, over all its element's atoms, and its marks are the means around their 10% and 90% points. Its count includes its share of the bonds, so a formally empty shell has one too.", "Energies are from the valence-band top, and states are counted down to −17 eV. A shell may have gaps between its marks, so its centre is a mean and needn't be a level. Weight in a distant band can pull a mark far out, and the centre too.", "The shares of the highest filled and the lowest empty state are means over any states that are degenerate with them. Those within 0.3 eV can differ, since a flatter band nearby can outweigh that state.", "The rest of the states lies in shells that aren't named, such as most elements' outer s, or in no orbital, as between the atoms. Most metals' empty p shells aren't projected on, so their neighbours' counts and shares take in part of that weight."], "caution": "The crystal's structure or ground state is in some doubt; see the notes after the results.", "values": {"filled_shells": {"Zr 4d": {"electrons_per_atom": 2.6, "centre_eV": null, "lower_mark_eV": null, "upper_mark_eV": -1.7}, "Ti 3d": {"electrons_per_atom": 2.6, "centre_eV": null, "lower_mark_eV": null, "upper_mark_eV": -1.6}, "S 3p": {"electrons_per_atom": 4.6, "centre_eV": -2.55, "lower_mark_eV": -4.2, "upper_mark_eV": -0.9}}, "shares_within_0.3_eV_of_the_valence_band_top_percent": {"S 3p": 95, "Zr 4d": 2, "Ti 3d": 1, "the rest": 2}, "shares_within_0.3_eV_of_the_conduction_band_bottom_percent": {"Ti 3d": 60, "Zr 4d": 18, "S 3p": 16, "the rest": 5}, "shares_of_the_highest_filled_state_percent": {"S 3p": 97, "the rest": 2}, "shares_of_the_lowest_empty_state_percent": {"Ti 3d": 64, "Zr 4d": 18, "S 3p": 13, "the rest": 5}}, "structure": {"cell": {"a": 13.212, "b": 3.594, "c": 8.53, "beta": 105.11}, "sites": [["Zr", "4i", 0.3338, 0, 0.6734], ["Ti", "2a", 0, 0, 0], ["S", "4i", 0.0252, 0, 0.2927], ["S", "4i", 0.3074, 0, 0.3625], ["S", "4i", 0.3699, 0, 0.9804]], "relaxed_in": "r²SCAN+rVV10", "starting_structure": "a calculated one from the Alexandria database"}, "ground_state": {"method": "r²SCAN+rVV10", "program": "our DFT code", "energy_above_hull_meV_per_atom": 19, "magnetic_order": "none"}, "notes_on_the_results": {"notes": ["Part of Zr 4d lies far down, among the s bands, which pull its lower mark down to −10.4 eV, and can pull its centre too, which comes out at −3.61 eV, so neither is given as a value.", "Part of Ti 3d lies far down, among the s bands, which pull its lower mark down to −7.4 eV, and can pull its centre too, which comes out at −2.95 eV, so neither is given as a value.", "The remaining notes are on the crystal's structure and ground state.", "At its size, the gap in r²SCAN+rVV10 is typically 20 to 40% too narrow, by our tests, and can be under half the real one."]}, "run_times": {"this_property": ["Our DFT code, r²SCAN+rVV10 single point with density of states (9 atoms, 324 k-points, 1,792-point k-mesh for the density of states): 33 s on 16 vCPUs (AMD EPYC)."]}}